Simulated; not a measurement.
{"formula": "Hf2IrAu", "space_group": "P4/mmm", "property": "optical response and colour of a metal", "method": {"name": "r²SCAN", "program": "dft", "known_error": "In our tests on 21 metals, its reflectance near 633 nm missed the measured one by 4 percentage points in the median, but by 19 to 28 in copper, TiN and AuAl₂, and in an earlier test by 38 in VN."}, "notes": ["The spectrum is that of independent particles, without local fields or spin–orbit coupling. The free electrons' damping isn't calculated, but taken as 0.1 eV. The transitions between bands are smeared by 0.1 eV, and their lifetimes, which would smooth peaks and dips, are left out.", "A reflectance is a flat surface's at normal incidence, and the colour is that of its mirror reflection in daylight. They and ε are means over polarisations. The film is free-standing and has that mean ε, and the sunlight is AM1.5G. The sphere is far smaller than the wavelength, and a value for a range is a mean over photon energy. The dip is the lowest clear local minimum from 390 to 750 nm, and its place is only rough.", "r²SCAN puts the filled d bands of Au too high, so any transitions from them begin too low, in a true metal by some tenths of an eV.", "The lowest plasmon is taken as the first energy at which ε₁ rises through zero with an ε₂ under 2, or under 5 if that zero is sharp. The strongest peak of energy loss can lie far higher. Over 8 eV ε₁ often grazes zero, so the plasmon can be many eV wide, and another zero could have counted. Its energy hasn't been tested against measurement."], "structure": {"cell": {"a": 3.214, "c": 7.119}, "sites": [["Hf", "2g", 0, 0, 0.2345], ["Ir", "1c", 0.5, 0.5, 0], ["Au", "1d", 0.5, 0.5, 0.5]], "relaxed_in": "r²SCAN", "starting_structure": "a calculated one from the Alexandria database"}, "values": {"unscreened_plasma_energy_of_free_electrons_eV": 5.53, "least_unscreened_plasma_energy_over_polarisations_eV": 2.81, "polarisation_of_plasmon_and_onset": "across c", "lowest_plasmon_eV": 12.13, "interband_onset_eV": null, "reflectance_percent": {"450 nm": 29, "550 nm": 50, "633 nm": 64, "650 nm": 66}, "permittivity_at_633_nm": {"ε1": -8.2, "ε2": 9.0}, "dip_in_reflectance": {"wavelength_nm": 430, "reflectance_percent": 27}, "interband_ε2": {"0.5 eV": 61, "0.75 eV": 65, "1 eV": 49, "1.25 eV": 30, "1.5 eV": 16, "2 eV": 8.3, "3 eV": 6.4, "5 eV": 12}, "plasmonic_quality_−ε1/ε2_at_633_nm": 0.91, "colour_CIELAB": {"L*": 76, "a*": 4, "b*": 23, "C*": 24}, "sunlight_absorbed_by_an_opaque_piece_percent": 35, "daylight_through_a_10_nm_film_percent": 47, "width_of_hyperbolic_range_eV": 0.0, "absorption_of_a_small_sphere_in_water_um2_per_um3": {"400 to 700 nm": 26, "700 to 1350 nm": 3.7}, "mean_interband_ε2_from_800_to_2500_nm": 44}, "ground_state": {"method": "r²SCAN", "program": "dft", "energy_above_hull_meV_per_atom": 115, "magnetic_order": "none"}, "notes_on_the_results": {"notes": ["The free electrons' plasma energy is 5.53 eV (6.5 across c and 2.8 along c). The plasmon is given for light polarised across c, where the crystal conducts best. That polarisation's ε₁ first rises through zero at 2.45 eV, but with an ε₂ of 6.7 that is too damped to count as a plasmon. The lowest zero that is sharp, or has little loss, is the plasmon at 12.13 eV.", "Up to 8 eV, the mean ε₂ of the transitions between bands has a local peak of 14 at 4.7 eV. For light polarised across c, the ε₂ of the transitions between bands is already over 1 at 0.3 eV, the lowest energy that is looked at, so no onset is given. A clear window, in which it stays under 1 just above the plasmon, is looked for only where the plasmon lies under 5 eV.", "At 633 nm, by axis, ε is −6.1 + 7.2i across c and −12 + 13i along c. Depending on the polarisation, it reflects 60% across c and 70% along c, a contrast of 10 points.", "Between 0.5 and 5 eV, a small sphere of it in water absorbs with its most prominent peak at 2.53 eV, where its cross-section for each volume is 34 μm² per μm³ and ε is −2.7 + 6.1i for the polarisation that absorbs most. The sphere's plasmon needs ε₁ near −3.5 and a small ε₂.", "From 0.3 eV, the lowest energy that is looked at, to 0.82 eV, ε₁ is negative for one polarisation and positive for another, and that is the widest of several such stretches. But to count as hyperbolic it has to be larger in size than ε₂ in both, and no such range is 0.05 eV wide. Within that stretch it comes nearest at 0.34 eV, where ε is −306 + 157i across c and 49 + 105i along c."]}, "run_times": {"this_property": ["r²SCAN single point with independent-particle optics (4 atoms, 768 k-points, 192-point k-mesh for the optics, 84 bands, k·p interpolation between the k-points): 62 s on 4 vCPUs (Intel Xeon)."]}}